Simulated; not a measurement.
{"formula": "Hf3N2", "space_group": "P-3m1", "property": "optical response and colour of a metal", "method": {"name": "r²SCAN", "program": "dft", "known_error": "In our tests on 21 metals, its reflectance near 633 nm missed the measured one by 4 percentage points in the median, but by 19 to 28 in copper, TiN and AuAl₂, and in an earlier test by 38 in VN."}, "notes": ["The spectrum is that of independent particles, without local fields or spin–orbit coupling. The free electrons' damping isn't calculated, but taken as 0.1 eV. The transitions between bands are smeared by 0.1 eV, and their lifetimes, which would smooth peaks and dips, are left out.", "A reflectance is a flat surface's at normal incidence, and the colour is that of its mirror reflection in daylight. They and ε are means over polarisations. The film is free-standing and has that mean ε, and the sunlight is AM1.5G. The sphere is far smaller than the wavelength, and a value for a range is a mean over photon energy. The dip is the lowest clear local minimum from 390 to 750 nm, and its place is only rough.", "The lowest plasmon is taken as the first energy at which ε₁ rises through zero with an ε₂ under 2, or under 5 if that zero is sharp. The strongest peak of energy loss can lie far higher. Over 8 eV ε₁ often grazes zero, so the plasmon can be many eV wide, and another zero could have counted. Its energy hasn't been tested against measurement."], "structure": {"cell": {"a": 3.17, "c": 7.94}, "sites": [["Hf", "1a", 0, 0, 0], ["Hf", "2d", "1/3", "2/3", 0.3378], ["N", "2d", "1/3", "2/3", 0.8408]], "relaxed_in": "r²SCAN", "starting_structure": "a calculated one from the Alexandria database"}, "values": {"unscreened_plasma_energy_of_free_electrons_eV": 3.58, "least_unscreened_plasma_energy_over_polarisations_eV": 3.41, "polarisation_of_plasmon_and_onset": "none, as they are those of the mean ε", "lowest_plasmon_eV": 15.89, "interband_onset_eV": null, "reflectance_percent": {"450 nm": 57, "550 nm": 52, "633 nm": 48, "650 nm": 49}, "permittivity_at_633_nm": {"ε1": 2.0, "ε2": 16}, "dip_in_reflectance": {"wavelength_nm": 600, "reflectance_percent": 46}, "interband_ε2": {"0.5 eV": 31, "0.75 eV": 28, "1 eV": 37, "1.25 eV": 27, "1.5 eV": 22, "2 eV": 16, "3 eV": 9.6, "5 eV": 4.8}, "colour_CIELAB": {"L*": 77, "a*": -5, "b*": -5, "C*": 7}, "sunlight_absorbed_by_an_opaque_piece_percent": 44, "daylight_through_a_10_nm_film_percent": 23, "width_of_hyperbolic_range_eV": 0.0, "absorption_of_a_small_sphere_in_water_um2_per_um3": {"400 to 700 nm": 17, "700 to 1350 nm": 5.5}, "mean_interband_ε2_from_800_to_2500_nm": 29}, "ground_state": {"method": "r²SCAN", "program": "dft", "energy_above_hull_meV_per_atom": 98, "magnetic_order": "none"}, "notes_on_the_results": {"notes": ["The free electrons' plasma energy is 3.58 eV (3.7 across c and 3.4 along c). The mean ε₁ first rises through zero at 0.69 eV, but with an ε₂ of 31 that is too damped to count as a plasmon. The lowest zero that is sharp, or has little loss, is the plasmon at 15.89 eV.", "Up to 8 eV, the mean ε₂ of the transitions between bands has local peaks of 37 at 1.0 eV, 24 at 2.3 eV and 8.5 at 7.0 eV. It is already over 1 at 0.3 eV, the lowest energy that is looked at, so no onset is given. A clear window, in which it stays under 1 just above the plasmon, is looked for only where the plasmon lies under 5 eV.", "At 633 nm, depending on the polarisation, it reflects 50% across c and 45% along c, a contrast of 4 points by the unrounded values.", "Between 0.5 and 5 eV, a small sphere of it in water absorbs with its most prominent peak at 3.88 eV, where its cross-section for each volume is 60 μm² per μm³ and ε is −0.25 + 3.0i for the polarisation that absorbs most. The sphere's plasmon needs ε₁ near −3.5 and a small ε₂.", "From 1.03 eV to 1.80 eV, ε₁ is negative for one polarisation and positive for another, and that is the widest of several such stretches. But to count as hyperbolic it has to be larger in size than ε₂ in both, and no such range is 0.05 eV wide. Within that stretch it comes nearest at 1.32 eV, where ε is 8.9 + 24i across c and −20 + 26i along c.", "The remaining notes are on the crystal's structure and ground state.", "The crystal lies 98 meV per atom above another structure of this formula, one from the Materials Project in space group R-3m."]}, "run_times": {"this_property": ["r²SCAN single point with independent-particle optics (5 atoms, 1,125 k-points, 83 bands, k·p interpolation between the k-points): 58 s on 4 vCPUs (Intel Xeon)."]}}